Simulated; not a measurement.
{"formula": "Pt3CuBe2", "space_group": "P4/mmm", "property": "orbital make-up of the electronic states", "method": {"name": "r²SCAN, with Löwdin's projections of the states", "program": "our DFT code", "known_error": "In our tests on 61 crystals, our DFT code and VASP agreed within 0.05 eV on a centre and 1 point on a share nine times in ten, but another choice of orbitals often changes a share by 10 to 60% of itself, and typically moves a centre by 0.1 eV, or by 0.3 for an early metal's d and 0.7 for a metal's p."}, "notes": ["Our DFT code projects the states on free atoms' orbitals, made orthogonal by Löwdin's method, and our own script averages over energy, so counts and shares are approximate.", "A shell's centre is the mean energy of the middle 80% of its filled states, over all its element's atoms, and its marks are the means around their 10% and 90% points. Its count includes its share of the bonds, so a formally empty shell has one too.", "Energies are from the Fermi level, and states are counted down to −12 eV. A shell may have gaps between its marks, so its centre is a mean and needn't be a level. Weight in a distant band can pull a mark far out, and the centre too.", "Densities of states are of both spins, and are converged to about 5%, except beside narrow peaks and in dips. Those at the Fermi level are averaged over about 0.1 eV, so beside a steep edge they take in its tail.", "The rest of the states lies in shells that aren't named, such as most elements' outer s, or in no orbital, as between the atoms. Most metals' empty p shells aren't projected on, so their neighbours' counts and shares take in part of that weight.", "These states are calculated without spin–orbit coupling, which would split Pt 5d."], "structure": {"cell": {"a": 2.794, "c": 9.248}, "sites": [["Pt", "1a", 0, 0, 0], ["Pt", "2g", 0, 0, 0.3067], ["Cu", "1d", 0.5, 0.5, 0.5], ["Be", "2h", 0.5, 0.5, 0.1612]], "relaxed_in": "r²SCAN", "starting_structure": "a calculated one from the Open Quantum Materials Database"}, "values": {"filled_shells": {"Pt 5d": {"electrons_per_atom": 9.0, "centre_eV": -3.89, "lower_mark_eV": -6.4, "upper_mark_eV": -1.4}, "Cu 3d": {"electrons_per_atom": 9.7, "centre_eV": -2.37, "lower_mark_eV": -4.3, "upper_mark_eV": -1.1}}, "states_at_the_fermi_level_per_eV_per_atom": 0.25, "mean_states_per_eV_per_atom_in_ranges_from_the_fermi_level": {"−1.5 to 0 eV": 0.64, "−0.3 to 0 eV": 0.26, "0 to 0.3 eV": 0.24, "0 to 1.5 eV": 0.24}, "shares_at_the_fermi_level_percent": {"Pt 5d": 51, "Cu 3d": 11, "the rest": 38}, "states_at_the_fermi_level_per_eV_per_atom_of_its_element": {"Pt 5d": 0.26, "Cu 3d": 0.17}}, "ground_state": {"method": "r²SCAN", "program": "our DFT code", "energy_above_hull_meV_per_atom": 0, "magnetic_order": "none"}, "notes_on_the_results": {"notes": ["Within 1.5 eV of the Fermi level the density of states, per eV and atom and averaged over about 0.1 eV, is highest (1.27) at −1.20 eV. Within 1.5 eV of the Fermi level it is lowest (0.20) at +0.65 eV."]}, "run_times": {"this_property": ["Our DFT code, r²SCAN single point with density of states (6 atoms, 676 k-points, 3,703-point k-mesh for the density of states): 37 s on 4 vCPUs (Intel Xeon)."]}}